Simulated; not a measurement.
{"formula": "Gd2Fe2I", "space_group": "P6_3/mmc", "property": "orbital make-up of the electronic states", "method": {"name": "r²SCAN, with Löwdin's projections of the states", "program": "our DFT code", "known_error": "In our tests on 61 crystals, our DFT code and VASP agreed within 0.05 eV on a centre and 1 point on a share nine times in ten, but another choice of orbitals often changes a share by 10 to 60% of itself, and typically moves a centre by 0.1 eV, or by 0.3 for an early metal's d and 0.7 for a metal's p."}, "notes": ["Our DFT code projects the states on free atoms' orbitals, made orthogonal by Löwdin's method, and our own script averages over energy, so counts and shares are approximate.", "A shell's centre is the mean energy of the middle 80% of its filled states, over all its element's atoms, and its marks are the means around their 10% and 90% points. Its count includes its share of the bonds, so a formally empty shell has one too.", "r²SCAN puts Gd's filled 4f states about 3 eV too high, and its empty ones too low.", "Energies are from the Fermi level, and states are counted down to −12 eV, or −17 for Gd 5d and I 5p. A shell may have gaps between its marks, so its centre is a mean and needn't be a level. Weight in a distant band can pull a mark far out, and the centre too.", "Densities of states are of both spins, and are converged to about 5%, except beside narrow peaks and in dips. Those at the Fermi level are averaged over about 0.1 eV, so beside a steep edge they take in its tail.", "The rest of the states lies in shells that aren't named, such as most elements' outer s, or in no orbital, as between the atoms. Most metals' empty p shells aren't projected on, so their neighbours' counts and shares take in part of that weight.", "The d shell of Gd is wide enough to take in part of the neighbours' states, so its weight in the filled states and at the Fermi level can be too high.", "These states are calculated without spin–orbit coupling, which would split Gd 4f and I 5p.", "The remaining notes are on the crystal's structure and ground state.", "r²SCAN can give a metal moments that are too large, or that the real one lacks, and can choose the wrong order.", "r²SCAN puts the magnetic metals Cr, Fe and Co too low in energy beside many of their compounds, so this crystal's energy above the hull may be too high."], "caution": "The crystal's structure or ground state is in some doubt; see the notes after the results.", "structure": {"cell": {"a": 4.081, "c": 17.17}, "sites": [["Gd", "4e", 0, 0, 0.1057], ["Fe", "4f", "1/3", "2/3", 0.5049], ["I", "2c", "1/3", "2/3", 0.25]], "relaxed_in": "r²SCAN", "starting_structure": "a calculated one from the Materials Project"}, "values": {"filled_shells": {"Gd 5d": {"electrons_per_atom": 2.2, "centre_eV": -2.21, "lower_mark_eV": -5.2, "upper_mark_eV": -0.5}, "Gd 4f": {"electrons_per_atom": 7.0, "centre_eV": -5.67, "lower_mark_eV": -5.7, "upper_mark_eV": -5.6}, "Fe 3d": {"electrons_per_atom": 6.8, "centre_eV": -2.18, "lower_mark_eV": -3.6, "upper_mark_eV": -0.6}, "I 5p": {"electrons_per_atom": 5.3, "centre_eV": -4.94, "lower_mark_eV": -6.0, "upper_mark_eV": -3.6}}, "states_at_the_fermi_level_per_eV_per_atom": 0.68, "mean_states_per_eV_per_atom_in_ranges_from_the_fermi_level": {"−1.5 to 0 eV": 0.91, "−0.3 to 0 eV": 0.74, "0 to 0.3 eV": 0.58, "0 to 1.5 eV": 1.11}, "shares_at_the_fermi_level_percent": {"Fe 3d": 50, "Gd 5d": 32, "I 5p": 1, "Gd 4f": 1, "the rest": 16}, "states_at_the_fermi_level_per_eV_per_atom_of_its_element": {"Gd 5d": 0.55, "Gd 4f": 0.013, "Fe 3d": 0.84, "I 5p": 0.048}}, "ground_state": {"method": "r²SCAN", "program": "our DFT code", "energy_above_hull_meV_per_atom": 13, "magnetic_order": "ferrimagnetic", "kind_of_order_is_decided_in_this_method": false}, "notes_on_the_results": {"notes": ["Within 1.5 eV of the Fermi level the density of states, per eV and atom and averaged over about 0.1 eV, is highest (8.00) at the upper end of that range. Within 1.5 eV of the Fermi level it is lowest (0.35) at +0.30 eV.", "The remaining notes are on the crystal's structure and ground state.", "The magnetic order is undecided, since the lowest states are too close to rank with confidence."]}, "run_times": {"this_property": ["Our DFT code, r²SCAN single point with density of states (10 atoms, 300 k-points, 1,444-point k-mesh for the density of states, spin-polarised): 77 s on 16 vCPUs (AMD EPYC)."]}}